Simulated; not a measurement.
{"formula": "Ca3Y9Al18CrSiO48", "space_group": "P1", "property": "electric field gradients and quadrupole couplings", "method": {"name": "r²SCAN+U (U = 1 eV on Cr)", "program": "dft", "known_error": "In our tests on 74 crystals, none a known magnet or with a U, 83 quadrupole couplings lay typically 10% from the measured ones, but small ones can be far off, and in four salts with nearly degenerate d orbitals Fe's Mössbauer splittings were mostly 1.6 to 3 times too large."}, "notes": ["The gradients are for atoms at rest. Vzz is the tensor's principal value of largest size. A coupling is the size of eQVzz/h, for the isotope's tabulated quadrupole moment Q (Stone, IAEA, INDC(NDS)-0833, 2021). A site's number counts its element's sites in the structure's order.", "The gradients are those of the magnetic state, whose order, uneven filling of the orbitals or slight distortion can give a site a gradient or an asymmetry that the structure's symmetry forbids. Where it makes a site's atoms differ, the largest is given. An NQR line leaves out the hyperfine field of that order, which would split it.", "The remaining notes are on the crystal's structure and ground state.", "r²SCAN+U can choose the wrong magnetic order, or give one to a crystal that really has none."], "caution": "Some of these results are doubtful; see the notes after them.", "values": {"sites": {"Ca1": {"Vzz_1e21_V_per_m2": -2.72, "asymmetry": 0.53, "isotope": "43Ca", "quadrupole_coupling_size_MHz": 2.69, "highest_NQR_line_MHz": 0.559}, "Ca2": {"Vzz_1e21_V_per_m2": -3.27, "asymmetry": 0.28, "isotope": "43Ca", "quadrupole_coupling_size_MHz": 3.22, "highest_NQR_line_MHz": 0.685}, "Ca3": {"Vzz_1e21_V_per_m2": 3.23, "asymmetry": 0.95, "isotope": "43Ca", "quadrupole_coupling_size_MHz": 3.19, "highest_NQR_line_MHz": 0.616}, "Y1": {"Vzz_1e21_V_per_m2": -7.14, "asymmetry": 0.35}, "Y2": {"Vzz_1e21_V_per_m2": -7.39, "asymmetry": 0.4}, "Y3": {"Vzz_1e21_V_per_m2": -7.89, "asymmetry": 0.61}, "Y4": {"Vzz_1e21_V_per_m2": -7.07, "asymmetry": 0.43}, "Y5": {"Vzz_1e21_V_per_m2": -5.86, "asymmetry": 0.49}, "Y6": {"Vzz_1e21_V_per_m2": -8.8, "asymmetry": 0.6}, "Y7": {"Vzz_1e21_V_per_m2": -8.51, "asymmetry": 0.71}, "Y8": {"Vzz_1e21_V_per_m2": -8.31, "asymmetry": 0.67}, "Y9": {"Vzz_1e21_V_per_m2": -7.32, "asymmetry": 0.74}, "Al1": {"Vzz_1e21_V_per_m2": -1.54, "asymmetry": 0.24, "Vzz_axis": "at 46° to its shortest bond (to O)", "isotope": "27Al", "quadrupole_coupling_size_MHz": 5.47, "highest_NQR_line_MHz": 1.62}, "Al2": {"Vzz_1e21_V_per_m2": -1.47, "asymmetry": 0.15, "Vzz_axis": "at 50° to its shortest bond (to O)", "isotope": "27Al", "quadrupole_coupling_size_MHz": 5.22, "highest_NQR_line_MHz": 1.56}, "Al3": {"Vzz_1e21_V_per_m2": -2.04, "asymmetry": 0.94, "Vzz_axis": "at 25° to its shortest bond (to O)", "isotope": "27Al", "quadrupole_coupling_size_MHz": 7.24, "highest_NQR_line_MHz": 1.93}, "Al4": {"Vzz_1e21_V_per_m2": 1.28, "asymmetry": 0.98, "isotope": "27Al", "quadrupole_coupling_size_MHz": 4.53, "highest_NQR_line_MHz": 1.2}, "Al5": {"Vzz_1e21_V_per_m2": -1.74, "asymmetry": 0.87, "Vzz_axis": "at 26° to its shortest bond (to O)", "isotope": "27Al", "quadrupole_coupling_size_MHz": 6.16, "highest_NQR_line_MHz": 1.66}, "Al6": {"Vzz_1e21_V_per_m2": -1.9, "asymmetry": 0.52, "Vzz_axis": "at 25° to its shortest bond (to O)", "isotope": "27Al", "quadrupole_coupling_size_MHz": 6.73, "highest_NQR_line_MHz": 1.93}, "Al7": {"Vzz_1e21_V_per_m2": 0.45, "asymmetry": 0.36, "Vzz_axis": "towards a neighbouring O", "isotope": "27Al", "quadrupole_coupling_size_MHz": 1.6, "highest_NQR_line_MHz": 0.467}, "Al8": {"Vzz_1e21_V_per_m2": 0.87, "asymmetry": 0.24, "Vzz_axis": "towards a neighbouring O", "isotope": "27Al", "quadrupole_coupling_size_MHz": 3.09, "highest_NQR_line_MHz": 0.917}, "Al9": {"Vzz_1e21_V_per_m2": -0.47, "asymmetry": 0.86, "Vzz_axis": "towards a neighbouring O", "isotope": "27Al", "quadrupole_coupling_size_MHz": 1.68, "highest_NQR_line_MHz": 0.455}, "Al10": {"Vzz_1e21_V_per_m2": 1.67, "asymmetry": 0.94, "Vzz_axis": "at 79° to its shortest bond (to O)", "isotope": "27Al", "quadrupole_coupling_size_MHz": 5.92, "highest_NQR_line_MHz": 1.58}, "Al11": {"Vzz_1e21_V_per_m2": -1.84, "asymmetry": 0.91, "Vzz_axis": "at 31° to its shortest bond (to O)", "isotope": "27Al", "quadrupole_coupling_size_MHz": 6.54, "highest_NQR_line_MHz": 1.75}, "Al12": {"Vzz_1e21_V_per_m2": -1.67, "asymmetry": 0.08, "Vzz_axis": "at 40° to its shortest bond (to O)", "isotope": "27Al", "quadrupole_coupling_size_MHz": 5.91, "highest_NQR_line_MHz": 1.77}, "Al13": {"Vzz_1e21_V_per_m2": -1.63, "asymmetry": 0.74, "Vzz_axis": "at 50° to its shortest bond (to O)", "isotope": "27Al", "quadrupole_coupling_size_MHz": 5.77, "highest_NQR_line_MHz": 1.59}, "Al14": {"Vzz_1e21_V_per_m2": -1.38, "asymmetry": 0.72, "Vzz_axis": "at 42° to its shortest bond (to O)", "isotope": "27Al", "quadrupole_coupling_size_MHz": 4.9, "highest_NQR_line_MHz": 1.36}, "Al15": {"Vzz_1e21_V_per_m2": 1.26, "asymmetry": 0.21, "Vzz_axis": "towards a neighbouring O", "isotope": "27Al", "quadrupole_coupling_size_MHz": 4.45, "highest_NQR_line_MHz": 1.32}, "Al16": {"Vzz_1e21_V_per_m2": 1.11, "asymmetry": 0.69, "Vzz_axis": "towards a neighbouring O", "isotope": "27Al", "quadrupole_coupling_size_MHz": 3.95, "highest_NQR_line_MHz": 1.1}, "Al17": {"Vzz_1e21_V_per_m2": 0.21, "asymmetry": 0.92, "Vzz_axis": "at 17° to its shortest bond (to O)", "isotope": "27Al", "quadrupole_coupling_size_MHz": 0.751, "highest_NQR_line_MHz": 0.201}, "Al18": {"Vzz_1e21_V_per_m2": 1.2, "asymmetry": 0.29, "Vzz_axis": "towards a neighbouring O", "isotope": "27Al", "quadrupole_coupling_size_MHz": 4.25, "highest_NQR_line_MHz": 1.26}, "Cr": {"Vzz_1e21_V_per_m2": -8.96, "asymmetry": 0.33, "isotope": "53Cr", "quadrupole_coupling_size_MHz": 32.5, "highest_NQR_line_MHz": 16.5}, "Si": {"Vzz_1e21_V_per_m2": 1.34, "asymmetry": 0.96}, "O1": {"Vzz_1e21_V_per_m2": 2.48, "asymmetry": 0.88, "isotope": "17O", "quadrupole_coupling_size_MHz": 1.54, "highest_NQR_line_MHz": 0.414}, "O2": {"Vzz_1e21_V_per_m2": 3.01, "asymmetry": 0.2, "isotope": "17O", "quadrupole_coupling_size_MHz": 1.86, "highest_NQR_line_MHz": 0.554}, "O3": {"Vzz_1e21_V_per_m2": 3.45, "asymmetry": 0.88, "isotope": "17O", "quadrupole_coupling_size_MHz": 2.13, "highest_NQR_line_MHz": 0.575}, "O4": {"Vzz_1e21_V_per_m2": 3.32, "asymmetry": 0.99, "isotope": "17O", "quadrupole_coupling_size_MHz": 2.06, "highest_NQR_line_MHz": 0.545}, "O5": {"Vzz_1e21_V_per_m2": 3.27, "asymmetry": 0.96, "isotope": "17O", "quadrupole_coupling_size_MHz": 2.03, "highest_NQR_line_MHz": 0.539}, "O6": {"Vzz_1e21_V_per_m2": -3.26, "asymmetry": 0.94, "isotope": "17O", "quadrupole_coupling_size_MHz": 2.02, "highest_NQR_line_MHz": 0.54}, "O7": {"Vzz_1e21_V_per_m2": 4.26, "asymmetry": 0.78, "isotope": "17O", "quadrupole_coupling_size_MHz": 2.64, "highest_NQR_line_MHz": 0.723}, "O8": {"Vzz_1e21_V_per_m2": 2.62, "asymmetry": 0.85, "isotope": "17O", "quadrupole_coupling_size_MHz": 1.62, "highest_NQR_line_MHz": 0.439}, "O9": {"Vzz_1e21_V_per_m2": 2.62, "asymmetry": 0.94, "isotope": "17O", "quadrupole_coupling_size_MHz": 1.62, "highest_NQR_line_MHz": 0.433}, "O10": {"Vzz_1e21_V_per_m2": 2.67, "asymmetry": 0.87, "isotope": "17O", "quadrupole_coupling_size_MHz": 1.65, "highest_NQR_line_MHz": 0.447}, "O11": {"Vzz_1e21_V_per_m2": 4.98, "asymmetry": 0.32, "isotope": "17O", "quadrupole_coupling_size_MHz": 3.08, "highest_NQR_line_MHz": 0.906}, "O12": {"Vzz_1e21_V_per_m2": 2.84, "asymmetry": 0.19, "isotope": "17O", "quadrupole_coupling_size_MHz": 1.76, "highest_NQR_line_MHz": 0.525}, "O13": {"Vzz_1e21_V_per_m2": 2.82, "asymmetry": 0.97, "isotope": "17O", "quadrupole_coupling_size_MHz": 1.74, "highest_NQR_line_MHz": 0.464}, "O14": {"Vzz_1e21_V_per_m2": 2.58, "asymmetry": 0.91, "isotope": "17O", "quadrupole_coupling_size_MHz": 1.59, "highest_NQR_line_MHz": 0.428}, "O15": {"Vzz_1e21_V_per_m2": 3.53, "asymmetry": 0.72, "isotope": "17O", "quadrupole_coupling_size_MHz": 2.18, "highest_NQR_line_MHz": 0.604}, "O16": {"Vzz_1e21_V_per_m2": 2.83, "asymmetry": 0.24, "isotope": "17O", "quadrupole_coupling_size_MHz": 1.75, "highest_NQR_line_MHz": 0.519}, "O17": {"Vzz_1e21_V_per_m2": 4.97, "asymmetry": 0.5, "isotope": "17O", "quadrupole_coupling_size_MHz": 3.08, "highest_NQR_line_MHz": 0.884}, "O18": {"Vzz_1e21_V_per_m2": 4.75, "asymmetry": 0.5, "isotope": "17O", "quadrupole_coupling_size_MHz": 2.94, "highest_NQR_line_MHz": 0.845}, "O19": {"Vzz_1e21_V_per_m2": 2.48, "asymmetry": 0.64, "isotope": "17O", "quadrupole_coupling_size_MHz": 1.54, "highest_NQR_line_MHz": 0.431}, "O20": {"Vzz_1e21_V_per_m2": 2.94, "asymmetry": 0.8, "isotope": "17O", "quadrupole_coupling_size_MHz": 1.82, "highest_NQR_line_MHz": 0.497}, "O21": {"Vzz_1e21_V_per_m2": 2.72, "asymmetry": 0.81, "isotope": "17O", "quadrupole_coupling_size_MHz": 1.69, "highest_NQR_line_MHz": 0.46}, "O22": {"Vzz_1e21_V_per_m2": 2.62, "asymmetry": 0.67, "isotope": "17O", "quadrupole_coupling_size_MHz": 1.62, "highest_NQR_line_MHz": 0.453}, "O23": {"Vzz_1e21_V_per_m2": 2.55, "asymmetry": 0.96, "isotope": "17O", "quadrupole_coupling_size_MHz": 1.58, "highest_NQR_line_MHz": 0.421}, "O24": {"Vzz_1e21_V_per_m2": 4.97, "asymmetry": 0.42, "isotope": "17O", "quadrupole_coupling_size_MHz": 3.08, "highest_NQR_line_MHz": 0.893}, "O25": {"Vzz_1e21_V_per_m2": -2.68, "asymmetry": 0.98, "isotope": "17O", "quadrupole_coupling_size_MHz": 1.66, "highest_NQR_line_MHz": 0.44}, "O26": {"Vzz_1e21_V_per_m2": -3.31, "asymmetry": 0.75, "isotope": "17O", "quadrupole_coupling_size_MHz": 2.05, "highest_NQR_line_MHz": 0.565}, "O27": {"Vzz_1e21_V_per_m2": 5.75, "asymmetry": 0.22, "isotope": "17O", "quadrupole_coupling_size_MHz": 3.56, "highest_NQR_line_MHz": 1.06}, "O28": {"Vzz_1e21_V_per_m2": 4.62, "asymmetry": 0.35, "isotope": "17O", "quadrupole_coupling_size_MHz": 2.86, "highest_NQR_line_MHz": 0.838}, "O29": {"Vzz_1e21_V_per_m2": 2.48, "asymmetry": 0.97, "isotope": "17O", "quadrupole_coupling_size_MHz": 1.53, "highest_NQR_line_MHz": 0.408}, "O30": {"Vzz_1e21_V_per_m2": 3.26, "asymmetry": 0.84, "isotope": "17O", "quadrupole_coupling_size_MHz": 2.02, "highest_NQR_line_MHz": 0.549}, "O31": {"Vzz_1e21_V_per_m2": 2.97, "asymmetry": 0.65, "isotope": "17O", "quadrupole_coupling_size_MHz": 1.84, "highest_NQR_line_MHz": 0.515}, "O32": {"Vzz_1e21_V_per_m2": 2.57, "asymmetry": 0.8, "isotope": "17O", "quadrupole_coupling_size_MHz": 1.59, "highest_NQR_line_MHz": 0.435}, "O33": {"Vzz_1e21_V_per_m2": 2.75, "asymmetry": 0.87, "isotope": "17O", "quadrupole_coupling_size_MHz": 1.7, "highest_NQR_line_MHz": 0.459}, "O34": {"Vzz_1e21_V_per_m2": -3.53, "asymmetry": 0.79, "isotope": "17O", "quadrupole_coupling_size_MHz": 2.18, "highest_NQR_line_MHz": 0.598}, "O35": {"Vzz_1e21_V_per_m2": 5.54, "asymmetry": 0.32, "isotope": "17O", "quadrupole_coupling_size_MHz": 3.43, "highest_NQR_line_MHz": 1.01}, "O36": {"Vzz_1e21_V_per_m2": 2.84, "asymmetry": 0.66, "isotope": "17O", "quadrupole_coupling_size_MHz": 1.76, "highest_NQR_line_MHz": 0.493}, "O37": {"Vzz_1e21_V_per_m2": 3.02, "asymmetry": 0.61, "isotope": "17O", "quadrupole_coupling_size_MHz": 1.87, "highest_NQR_line_MHz": 0.527}, "O38": {"Vzz_1e21_V_per_m2": 5.86, "asymmetry": 0.55, "isotope": "17O", "quadrupole_coupling_size_MHz": 3.63, "highest_NQR_line_MHz": 1.03}, "O39": {"Vzz_1e21_V_per_m2": 2.49, "asymmetry": 0.94, "isotope": "17O", "quadrupole_coupling_size_MHz": 1.54, "highest_NQR_line_MHz": 0.411}, "O40": {"Vzz_1e21_V_per_m2": -2.54, "asymmetry": 0.92, "isotope": "17O", "quadrupole_coupling_size_MHz": 1.57, "highest_NQR_line_MHz": 0.422}, "O41": {"Vzz_1e21_V_per_m2": 2.89, "asymmetry": 0.64, "isotope": "17O", "quadrupole_coupling_size_MHz": 1.79, "highest_NQR_line_MHz": 0.501}, "O42": {"Vzz_1e21_V_per_m2": 6.08, "asymmetry": 0.46, "isotope": "17O", "quadrupole_coupling_size_MHz": 3.77, "highest_NQR_line_MHz": 1.09}, "O43": {"Vzz_1e21_V_per_m2": 3.1, "asymmetry": 0.44, "isotope": "17O", "quadrupole_coupling_size_MHz": 1.92, "highest_NQR_line_MHz": 0.555}, "O44": {"Vzz_1e21_V_per_m2": 2.65, "asymmetry": 0.86, "isotope": "17O", "quadrupole_coupling_size_MHz": 1.64, "highest_NQR_line_MHz": 0.444}, "O45": {"Vzz_1e21_V_per_m2": 2.58, "asymmetry": 0.89, "isotope": "17O", "quadrupole_coupling_size_MHz": 1.6, "highest_NQR_line_MHz": 0.431}, "O46": {"Vzz_1e21_V_per_m2": 2.76, "asymmetry": 0.78, "isotope": "17O", "quadrupole_coupling_size_MHz": 1.71, "highest_NQR_line_MHz": 0.469}, "O47": {"Vzz_1e21_V_per_m2": 2.77, "asymmetry": 0.87, "isotope": "17O", "quadrupole_coupling_size_MHz": 1.71, "highest_NQR_line_MHz": 0.463}, "O48": {"Vzz_1e21_V_per_m2": 3.14, "asymmetry": 0.73, "isotope": "17O", "quadrupole_coupling_size_MHz": 1.95, "highest_NQR_line_MHz": 0.538}}}, "structure": {"cell": {"a": 10.389, "b": 10.393, "c": 10.396, "alpha": 109.34, "beta": 109.31, "gamma": 109.54}, "sites": [["Ca", "1a", -0.0001, 0, 0.0001], ["Ca", "1a", 0.1276, 0.7471, 0.1309], ["Ca", "1a", 0.5097, 0.3811, 0.6355], ["Y", "1a", 0.0086, 0.3777, 0.1295], ["Y", "1a", 0.1356, 0.2565, 0.6346], ["Y", "1a", 0.2506, 0.8727, 0.8775], ["Y", "1a", 0.256, 0.7535, 0.5049], ["Y", "1a", 0.5066, 0.5015, 0.0057], ["Y", "1a", 0.6301, 0.0046, 0.8789], ["Y", "1a", 0.6364, 0.5094, 0.3852], ["Y", "1a", 0.7571, 0.8831, 0.3868], ["Y", "1a", 0.7628, 0.2593, 0.5153], ["Al", "1a", 0.0057, 0.8775, 0.6312], ["Al", "1a", 0.0076, 0.5038, 0.5074], ["Al", "1a", 0.131, 0.0011, 0.3877], ["Al", "1a", 0.1334, 0.5067, 0.8849], ["Al", "1a", 0.2533, 0.3784, 0.3856], ["Al", "1a", 0.2556, 0.2567, 0.0093], ["Al", "1a", 0.3813, 0.6286, 0.2566], ["Al", "1a", 0.3813, 0.6307, 0.7568], ["Al", "1a", 0.3824, 0.131, 0.7584], ["Al", "1a", 0.5082, 0.0004, 0.5074], ["Al", "1a", 0.5112, 0.8803, 0.132], ["Al", "1a", 0.6317, 0.7542, 0.6323], ["Al", "1a", 0.6322, 0.2546, 0.1301], ["Al", "1a", 0.7552, 0.3794, 0.8817], ["Al", "1a", 0.8791, 0.6268, 0.7559], ["Al", "1a", 0.8832, 0.1298, 0.2605], ["Al", "1a", 0.8839, 0.1299, 0.7604], ["Al", "1a", 0.8861, 0.6273, 0.2563], ["Cr", "1a", 0.3763, 0.127, 0.2573], ["Si", "1a", 0.7569, 0.7555, 0.0076], ["O", "1a", 0.0012, 0.5465, 0.356], ["O", "1a", 0.0597, 0.2274, 0.242], ["O", "1a", 0.0621, 0.2118, 0.9578], ["O", "1a", 0.0808, 0.6496, 0.8737], ["O", "1a", 0.0813, 0.8078, 0.341], ["O", "1a", 0.185, 0.5438, 0.0777], ["O", "1a", 0.1938, 0.0202, 0.2487], ["O", "1a", 0.2018, 0.6489, 0.6585], ["O", "1a", 0.2022, 0.9289, 0.6774], ["O", "1a", 0.2652, 0.529, 0.3395], ["O", "1a", 0.2698, 0.1117, 0.0627], ["O", "1a", 0.2809, 0.1448, 0.5793], ["O", "1a", 0.2868, 0.5131, 0.8405], ["O", "1a", 0.2998, 0.2479, 0.8579], ["O", "1a", 0.3026, 0.4325, 0.5813], ["O", "1a", 0.367, 0.8078, 0.3586], ["O", "1a", 0.3697, 0.9396, 0.1423], ["O", "1a", 0.395, 0.321, 0.3662], ["O", "1a", 0.4051, 0.4495, 0.1611], ["O", "1a", 0.4603, 0.8293, 0.9362], ["O", "1a", 0.464, 0.0124, 0.6592], ["O", "1a", 0.479, 0.1102, 0.9376], ["O", "1a", 0.4797, 0.7477, 0.6764], ["O", "1a", 0.4971, 0.1412, 0.4471], ["O", "1a", 0.503, 0.7288, 0.176], ["O", "1a", 0.5617, 0.3312, 0.844], ["O", "1a", 0.5732, 0.6268, 0.8693], ["O", "1a", 0.5787, 0.2475, 0.2763], ["O", "1a", 0.5825, 0.7111, 0.4368], ["O", "1a", 0.6845, 0.4516, 0.1784], ["O", "1a", 0.6835, 0.6104, 0.6365], ["O", "1a", 0.7031, 0.0332, 0.2797], ["O", "1a", 0.7043, 0.0506, 0.559], ["O", "1a", 0.7671, 0.4271, 0.7365], ["O", "1a", 0.7678, 0.7137, 0.15], ["O", "1a", 0.7783, 0.95, 0.7739], ["O", "1a", 0.7806, 0.205, 0.1376], ["O", "1a", 0.7928, 0.9365, 0.0596], ["O", "1a", 0.7997, 0.2271, 0.8748], ["O", "1a", 0.8606, 0.5099, 0.5543], ["O", "1a", 0.8614, 0.7289, 0.4328], ["O", "1a", 0.884, 0.7396, 0.9539], ["O", "1a", 0.8981, 0.5247, 0.078], ["O", "1a", 0.9629, 0.0301, 0.6398], ["O", "1a", 0.9634, 0.3089, 0.4592], ["O", "1a", 0.9802, 0.0468, 0.3764], ["O", "1a", 0.9834, 0.3099, 0.739], ["O", "1a", 0.9976, 0.8237, 0.7733]], "relaxed_in": "r²SCAN+U (U = 1 eV on Cr)", "starting_structure": "a calculated one from the Materials Project"}, "ground_state": {"method": "r²SCAN+U", "program": "dft", "energy_above_hull_meV_per_atom": 21, "magnetic_order": "ferromagnetic", "kind_of_order_is_decided_in_this_method": false}, "notes_on_the_results": {"notes": ["By Löwdin's projections, Al11's p orbital along the axis of Vzz holds 0.44 electrons, and the two across it 0.40 each on average; Al3's p orbital along the axis of Vzz holds 0.44 electrons, and the two across it 0.40 each on average; Al6's p orbital along the axis of Vzz holds 0.44 electrons, and the two across it 0.40 each on average. These counts move charge from anions to cations, so they compare only between sites with like neighbours, and to about 0.03 electron. In our tests an imbalance of under 0.2 electron followed the gradient poorly.", "Where the asymmetry is near 1, Vzz's sign and axis say little.", "The remaining notes are on the crystal's structure and ground state.", "The magnetic order is undecided, since the lowest states are too close to rank with confidence. The spins lie 10.4 Å or more apart and hardly couple, so they would be paramagnetic at all but the lowest temperatures.", "The electrons with a U may settle in several states, and this is the lowest that a search found in this cell.", "In our tests on oxides of tetravalent or pentavalent Cr, so narrow a gap in r²SCAN with a U was typically a quarter of HSE06's. So it may be several times too narrow, though the only one that we could set against measurement was too wide."]}, "run_times": {"this_property": ["r²SCAN+U single point with electric field gradients (80 atoms, 48 k-points, spin-polarised): 6.8 min on 16 vCPUs (AMD EPYC).", "r²SCAN+U single point (80 atoms, 48 k-points, spin-polarised): 16 min on 16 vCPUs (Intel Xeon).", "Together these used 6.0 vCPU-hours."]}}